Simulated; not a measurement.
{"formula": "La3Te4", "space_group": "I-43d", "property": "surface energy and work function", "of": {"face": "(1 0 0)", "terminations": ["half a plane of Te, with La at 0.48 Å beneath it as cut", "half a plane of Te, with 2 La at 0.73 Å beneath it as cut"]}, "method": {"name": "r²SCAN+rVV10 on a slab", "program": "dft", "known_error": "In our r²SCAN tests, work functions were 0.2 eV too low on average and up to 0.7 (37 faces of 16 crystals), and five elements' mean surface energies within 21% of measurement; compounds' are untested."}, "notes": ["The surface stress is rough: in our test on one face of a metal, it went from 0.8 to 1.9 N/m with the mesh and the thickness.", "The cut leaves half of one plane on each side, and a face that ends in a whole plane can have very different values.", "The cut breaks 17.2 La–Te (3.26 to 3.43 Å) bonds per nm², for the two new faces together.", "The slab's two sides differ, so its energy and stress are their means, and any pair of numbers is in the order of the terminations.", "The slab is bare and stoichiometric. A learned potential (PET-OMat) chose its cut and starting positions, from which r²SCAN+rVV10 relaxed it, with its middle held. A reconstruction may have been missed, and no other thickness was tried.", "The values leave out spin–orbit coupling."], "caution": "Some of these results are doubtful; see the notes after them.", "values": {"mean_surface_energy_J_per_m2": 0.68, "work_function_eV": [3.3, 2.93], "mean_tensile_surface_stress_averaged_over_directions_N_per_m": 0.5, "outer_atoms_move_out_from_slab_middle_A": [{"Te": -0.07}, {"Te": -0.4}]}, "structure": {"cell": {"a": 9.657}, "sites": [["La", "12a", 0.375, 0, 0.25], ["Te", "16c", 0.0755, 0.0755, 0.0755]], "relaxed_in": "r²SCAN+rVV10", "starting_structure": "a measured one from the Crystallography Open Database", "slab": {"atoms": 42, "thickness_A": 14.5, "surface_cell": {"a": 9.66, "b": 9.66, "gamma": 90.0}}}, "ground_state": {"method": "r²SCAN+rVV10", "program": "dft", "energy_above_hull_meV_per_atom": 1, "magnetic_order": "none"}, "notes_on_the_results": {"notes": ["Relaxing forms new La–Te bonds of 3.57 Å in place of severed ones.", "It moves Te atoms by up to 1.9 Å, so the values are of a face that has rearranged, and may no longer end as it was cut.", "Another cut of this face gives 0.75 J/m², as the mean of its two sides.", "Another cut of this face gives 0.75 J/m²."]}, "run_times": {"this_property": ["The learned potential PET-OMat, first guess at the structure, which DFT may not use (14 atoms): 8 s on 4 vCPUs (AMD EPYC).", "The learned potential PET-OMat, screening and relaxations of candidate slabs, 3 runs (at most 112 atoms): from 69 s (1 face) to 4.6 min (9 faces) on 16 vCPUs (AMD EPYC), summing to 7.9 min.", "r²SCAN+rVV10 relaxation in a fixed cell, 8 runs (cell with vacuum): from 78 s (28 atoms, 25 k-points, 5 steps) to 5.0 min (56 atoms, 15 k-points, 6 steps) on 16 vCPUs (AMD EPYC), summing to 20 min.", "r²SCAN+rVV10 single point, 12 runs: from 57 s (14 atoms, 504 k-points) to 4.4 min (28 atoms, 280 k-points) on 16 vCPUs (AMD EPYC), summing to 27 min.", "Together these used 15 vCPU-hours.", "These runs were for 8 cuts of its faces together."]}}